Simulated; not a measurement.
{"formula": "B6C", "space_group": "R-3m", "property": "Bader charges", "method": {"name": "r²SCAN, with Bader's analysis of the density", "program": "our DFT code", "known_error": "In our tests on over 100 crystals, our DFT code's and VASP's mean charges of an element differed by 0.01 e in the median, and by about 0.3 e at most, in perchlorates, where our DFT code's match a calculation with all the electrons."}, "notes": ["Sites are numbered by element in the order of the structure's list, and are given only where an element's atoms differ by 0.05 e or more.", "A Bader charge is not an oxidation state: in a salt it's usually smaller, and in an alloy it also counts how the atoms share the space.", "Our own script averages the atoms' charges, and gives any maximum of the density on a bond between two like atoms of a non-metal or metalloid to those atoms.", "Electrons between the atoms, as in an electride, count as an atom's unless the density has a maximum there."], "structure": {"cell": {"a": 5.541, "c": 12.218}, "sites": [["B", "18h", 0.1125, 0.8875, 0.3886], ["B", "18h", 0.1601, 0.8399, 0.1409], ["C", "6c", 0, 0, 0.1307]], "relaxed_in": "r²SCAN", "starting_structure": "a calculated one from the Open Quantum Materials Database"}, "values": {"mean_charges_e": {"B": 0.3, "C": -1.79}, "charges_of_unlike_sites_e": {"B1": 0.08, "B2": 0.52}, "mean_basin_volumes_Å3": {"B": 6.7, "C": 14.0}}, "ground_state": {"method": "r²SCAN", "program": "our DFT code", "energy_above_hull_meV_per_atom": 54, "magnetic_order": "none"}, "run_times": {"this_property": ["Our DFT code, r²SCAN single point with Bader charges (14 atoms, 1,024 k-points): 17 s on 4 vCPUs (AMD EPYC)."]}}